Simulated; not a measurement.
{"formula": "SmMgGa", "space_group": "P-62m", "property": "Seebeck coefficient against doping and temperature", "of": {"carriers": "electrons"}, "method": {"name": "Boltzmann equation at a constant relaxation time, on HSE06's bands without spin–orbit coupling, as our own script fitted them to its levels and r²SCAN's", "program": "Our DFT code and BoltzTraP2 26.3.1", "known_error": "In our tests on five undoped semimetals at 300 K, it had the wrong sign in two, and missed the measured coefficients by 8 to 79 μV/K, while it gave another, Fe₂VAl, a false gap of about 1 eV. In later tests with our DFT code on ScAs and WSi₂, whose bands overlap by over 1 eV, it had the right signs, and missed their small coefficients by up to 7 μV/K. Our only test on a doped crystal whose bands overlap by over 0.1 eV in r²SCAN was Cu₃SbSe₄, which is really a semiconductor, and there it missed measured coefficients by up to 370 μV/K. Those tests were with spin–orbit coupling."}, "notes": ["BoltzTraP2 interpolated the bands from 575 k-points that symmetry leaves distinct, and misses further points near the edges by about 1 meV.", "Each mass is that of one parabolic band with as many electrons and the same conductivity or Seebeck coefficient. Those are of the electrons alone, and count the undoped crystal's own among them.", "The values without an axis are for grains of all orientations side by side.", "While one sign of carrier conducts, the coefficient depends on how the relaxation time changes with energy, and not on its length. The second set of values has scattering in proportion to the density of states, which in doped crystals missed measurements by more, nearly always falling short, and sometimes had the wrong sign. Among undoped semimetals it had the measured sign in CoSi, NbP, NbAs, TaAs and ScAs, but on r²SCAN's bands not in Fe₂VAl.", "Doping only moves the Fermi level in the static crystal's bands, which is crude at 10²¹ per cm³. Phonon drag and polarons are left out, and whether the crystal can be so doped or so heated isn't calculated.", "The remaining notes are on the crystal's structure and ground state.", "Sm is calculated as trivalent, with its 4f electrons held in the core, so their moment and levels are left out. Its PAW file is pslibrary's, regenerated with an added f projector that was set by agreement with VASP."], "caution": "Some of these results are doubtful; see the notes after them.", "values": {"net_doping_per_cm3": [1e+18, 1e+19, 1e+20, 1e+21], "seebeck_coefficient_microvolt_per_K": {"300 K": [-18, -18, -19, -23], "600 K": [-29, -29, -32, -42], "900 K": [-31, -31, -36, -56]}, "seebeck_coefficient_with_scattering_by_density_of_states_microvolt_per_K": {"300 K": [3, 3, 4, 31], "600 K": [3, 4, 8, 39], "900 K": [2, 2, 6, 35]}, "seebeck_coefficient_by_axis_microvolt_per_K": {"a": {"300 K": [-5, -5, -6, -52], "600 K": [-12, -13, -20, -78], "900 K": [-28, -29, -37, -89]}, "c": {"300 K": [-26, -26, -25, -7], "600 K": [-38, -39, -39, -20], "900 K": [-32, -33, -36, -33]}}, "conductivity_over_relaxation_time_1e18_per_ohm_m_s": {"300 K": [40, 41, 43, 66], "600 K": [41, 41, 44, 64], "900 K": [44, 44, 46, 63]}, "conductivity_over_relaxation_time_by_axis_1e18_per_ohm_m_s": {"a": {"300 K": [22, 22, 22, 35], "600 K": [23, 23, 24, 37], "900 K": [26, 26, 26, 39]}, "c": {"300 K": [77, 78, 85, 130], "600 K": [78, 78, 84, 120], "900 K": [81, 81, 84, 110]}}, "undoped_seebeck_coefficient_microvolt_per_K": {"300 K": -18, "600 K": -29, "900 K": -30}, "undoped_seebeck_coefficient_with_scattering_by_density_of_states_microvolt_per_K": {"300 K": 3, "600 K": 3, "900 K": 2}, "undoped_seebeck_coefficient_by_axis_microvolt_per_K": {"a": {"300 K": -4, "600 K": -12, "900 K": -28}, "c": {"300 K": -26, "600 K": -38, "900 K": -32}}, "undoped_conductivity_over_relaxation_time_1e18_per_ohm_m_s": {"300 K": 40, "600 K": 41, "900 K": 44}, "undoped_conductivity_over_relaxation_time_by_axis_1e18_per_ohm_m_s": {"a": {"300 K": 22, "600 K": 23, "900 K": 26}, "c": {"300 K": 77, "600 K": 78, "900 K": 81}}, "undoped_carriers_of_each_sign_per_cm3": {"300 K": 1.7e+20, "600 K": 2.1e+20, "900 K": 2.9e+20}, "fermi_level_above_the_conduction_band_bottom_eV": {"300 K": [0.17, 0.17, 0.2, 0.36], "600 K": [0.16, 0.16, 0.18, 0.33], "900 K": [0.14, 0.15, 0.17, 0.31]}, "conductivity_mass_in_electron_masses": {"300 K": [0.19, 0.19, 0.22, 0.47], "600 K": [0.24, 0.24, 0.27, 0.5], "900 K": [0.33, 0.33, 0.35, 0.56]}, "seebeck_mass_in_electron_masses": {"300 K": [0.52, 0.53, 0.56, 1.0], "600 K": [0.62, 0.62, 0.65, 1.0], "900 K": [0.76, 0.76, 0.79, 1.1]}, "highest_power_factor_over_relaxation_time_1e10_W_per_m_K2_s": {"300 K": 3.5, "600 K": 11, "900 K": 20}, "doping_at_that_power_factor_per_cm3": {"300 K": 1e+21, "600 K": 1e+21, "900 K": 1e+21}, "seebeck_coefficient_at_that_power_factor_microvolt_per_K": {"300 K": -23, "600 K": -42, "900 K": -56}, "overlap_of_these_bands_eV": 0.48}, "structure": {"cell": {"a": 7.37, "c": 4.483}, "sites": [["Sm", "3f", 0.4243, 0, 0], ["Mg", "3g", 0.7573, 0, 0.5], ["Ga", "1a", 0, 0, 0], ["Ga", "2d", "1/3", "2/3", 0.5]], "relaxed_in": "r²SCAN", "starting_structure": "a measured one from the Crystallography Open Database"}, "ground_state": {"method": "r²SCAN", "program": "our DFT code", "energy_above_hull_meV_per_atom": 0, "magnetic_order_without_4f_moments": "none"}, "notes_on_the_results": {"notes": ["The bands are r²SCAN's, corrected by a fit to HSE06's own levels at 56 k-points. Near the edges the fit misses a point that is left out of it by about 5 meV, on average.", "The bands have an overlap of 0.48 eV, against an overlap of 0.39 eV in r²SCAN. A narrow gap or an overlap can change much with the method, and these results with it. The 4f electrons of Sm are held in the core. That leaves out their moments, which would scatter the carriers, and their levels, which may lie in the gap and trap them.", "Within 0.3 eV of their bottom, the conduction bands have minima at a point near k = (0.25, 0.18, 0) (6 valleys) and at a point near k = (0.5, 0, 0.26) (6 valleys, 0.29 eV higher). Here k is in the reciprocal axes of the conventional cell. Valleys with a barrier of under 15 meV between them count as one.", "These bands leave out spin–orbit coupling, which our DFT code can't give with the PAW files that we made to hold 4f in the core. It would change the coefficient wherever it splits or moves a band's edge. In VASP's r²SCAN, the bands have an overlap of 0.39 eV with it, and an overlap of 0.38 eV without.", "If the real crystal has a gap, even HSE06 may leave it too narrow or closed, since the structure was relaxed without one, which can move the bonds that set it.", "The undoped crystal's own electrons and holes change the coefficient by 10 μV/K or more up to 10²⁰ per cm³ at 300 K, up to 10²¹ at 600 K and up to 10²¹ at 900 K, and the second set's often at heavier doping and lower temperature too. Those values hang on the overlap, and on giving electrons and holes the same relaxation time.", "The undoped values hang on the overlap, and the coefficient above all on the assumption that electrons and holes have the same relaxation time. At 300, 600 and 900 K the two sets disagree even in its sign, so the bands alone don't settle it.", "The highest power factor is sought among the dopings of 10¹⁷ to 10²¹ per cm³ that give the coefficient the carriers' own sign, and leave the Fermi level within 0.5 eV of the overlap. At 300, 600 and 900 K it is still rising at one of those limits. At 300, 600 and 900 K its coefficient is under 100 μV/K in size, so the carriers' own conduction of heat would leave a poor thermoelectric.", "The remaining notes are on the crystal's structure and ground state.", "Learned potentials relaxed some other structures of this formula and put them higher, and DFT didn't calculate them, so one may still be lower."]}, "run_times": {"this_property": ["Our DFT code, r²SCAN single point with band energies, 5 runs (9 atoms, 324 k-points): from 28 s (bands at 4 k-points) to 52 s (bands at 72 k-points) on 4 vCPUs (Intel Xeon), summing to 3.1 min.", "Our DFT code, r²SCAN single point with band energies, 4 runs (9 atoms, 324 k-points): from 11 s (bands at 120 k-points) to 15 s (bands at 143 k-points) on 16 vCPUs (Intel Xeon), summing to 53 s.", "Gaussian-process model of a hybrid's correction to the bands, 3 runs: 2 to 3 s each on 4 vCPUs (AMD EPYC), summing to 7 s.", "Our DFT code, HSE06 single point with band energies, 2 runs (9 atoms, 45 k-points, light settings): 1.7 min (bands at 20 k-points) and 5.5 min (bands at 27 k-points) on 16 vCPUs.", "BoltzTraP2, band interpolation and Boltzmann transport (9 atoms, 12 bands, 575 irreducible k-points): 28 s on 4 vCPUs (AMD EPYC).", "BoltzTraP2, band interpolation and search for valleys (9 atoms, 12 bands, 575 irreducible k-points): 20 s on 4 vCPUs (AMD EPYC).", "Together these used 2.4 vCPU-hours."]}}